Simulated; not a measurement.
{"formula": "La3CoSi3", "space_group": "P-1", "property": "electric field gradients and quadrupole couplings", "method": {"name": "r²SCAN", "program": "dft", "known_error": "In our tests on 74 crystals, none a known magnet or with a U, 83 quadrupole couplings lay typically 10% from the measured ones, but small ones can be far off, and in four salts with nearly degenerate d orbitals Fe's Mössbauer splittings were mostly 1.6 to 3 times too large."}, "notes": ["The gradients are for atoms at rest. Vzz is the tensor's principal value of largest size. A coupling is the size of eQVzz/h, for the isotope's tabulated quadrupole moment Q (Stone, IAEA, INDC(NDS)-0833, 2021). A site's number counts its element's sites in the structure's order.", "The gradients are those of the magnetic state, whose order, uneven filling of the orbitals or slight distortion can give a site a gradient or an asymmetry that the structure's symmetry forbids. Where it makes a site's atoms differ, the largest is given. An NQR line leaves out the hyperfine field of that order, which would split it.", "The remaining notes are on the crystal's structure and ground state.", "r²SCAN puts the magnetic metals Cr, Fe and Co too low in energy beside many of their compounds, so one that has been made can seem unstable, most of all where that element is among its competing phases.", "r²SCAN can give a metal moments that are too large, or that the real one lacks, and can choose the wrong order."], "caution": "Some of these results are doubtful; see the notes after them.", "structure": {"cell": {"a": 4.28, "b": 6.13, "c": 13.323, "alpha": 90.09, "beta": 98.29, "gamma": 109.51}, "sites": [["La", "2i", 0.027, 0.2666, 0.2681], ["La", "2i", 0.1839, 0.2979, 0.5807], ["La", "2i", 0.366, 0.3384, 0.8873], ["Co", "2i", 0.3886, 0.0579, 0.1016], ["Si", "2i", 0.093, 0.8309, 0.957], ["Si", "2i", 0.3246, 0.873, 0.2607], ["Si", "2i", 0.4766, 0.8855, 0.5757]], "relaxed_in": "r²SCAN", "starting_structure": "a calculated one from the Alexandria database"}, "values": {"sites": {"La1": {"Vzz_1e21_V_per_m2": -4.34, "asymmetry": 0.12, "isotope": "139La", "quadrupole_coupling_size_MHz": 21.6, "highest_NQR_line_MHz": 4.62}, "La2": {"Vzz_1e21_V_per_m2": -2.86, "asymmetry": 0.25, "isotope": "139La", "quadrupole_coupling_size_MHz": 14.2, "highest_NQR_line_MHz": 3.03}, "La3": {"Vzz_1e21_V_per_m2": 9.81, "asymmetry": 0.51, "isotope": "139La", "quadrupole_coupling_size_MHz": 48.9, "highest_NQR_line_MHz": 10.2}, "Co": {"Vzz_1e21_V_per_m2": -2.93, "asymmetry": 0.7, "Vzz_axis": "at 70° to its shortest bond (to Si)", "isotope": "59Co", "quadrupole_coupling_size_MHz": 29.7, "highest_NQR_line_MHz": 6.03}, "Si1": {"Vzz_1e21_V_per_m2": 3.56, "asymmetry": 0.29}, "Si2": {"Vzz_1e21_V_per_m2": 3.22, "asymmetry": 0.06}, "Si3": {"Vzz_1e21_V_per_m2": -2.74, "asymmetry": 0.87}}}, "ground_state": {"method": "r²SCAN", "program": "dft", "energy_above_hull_meV_per_atom": 64, "magnetic_order": "antiferromagnetic"}, "notes_on_the_results": {"notes": ["By Löwdin's projections, Co's d orbitals hold 7.88 electrons, and dxy + dx²−y² − (dxz + dyz)/2 − dz² is −0.09, with z along the axis of Vzz. These counts move charge from anions to cations, so they compare only between sites with like neighbours, and to about 0.03 electron. A positive imbalance makes Vzz more positive, but uneven p orbitals, which aren't counted, often outweigh it.", "At La1, La2, La3, Si1, Si2 and Si3, a coarser mesh of k-points may change the gradient by up to a quarter, or by 0.04 × 10²¹ V/m² where it is small.", "Where the asymmetry is near 1, Vzz's sign and axis say little.", "The remaining notes are on the crystal's structure and ground state.", "The crystal's relaxation began in space group C2/m with 14 atoms in the primitive cell, and didn't keep that symmetry.", "Against the structure on which the magnetic orders were first compared, the lowest one's relaxation strains the crystal by up to 1.2% and shifts atoms by up to 0.25 Å."]}, "run_times": {"this_property": ["r²SCAN single point with electric field gradients, 2 runs (28 atoms, spin-polarised): 2.2 min (100 k-points) and 2.6 min (162 k-points) on 16 vCPUs (AMD EPYC).", "r²SCAN single point (28 atoms, 144 k-points, spin-polarised): 4.8 min on 16 vCPUs (AMD EPYC).", "Together these used 2.5 vCPU-hours."]}}